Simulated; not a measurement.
{"series": "Loss of NMe2 from MBr(NMe2)3 as a radical, in the gas", "what_changes": "the central atom, M", "about": "These values are gathered from the members' own records, and the series may have further members that aren't given here. A pair of members is compared in the methods that have both. The methods disagree on it if two put it in opposite orders, each by more than any stated margin, and it's otherwise too close to tell if one is within that margin. Signs are counted likewise. A percentage is null where the mean size is within the margin. Agreement between methods doesn't show that they're right.", "quantities": [{"quantity": "the reaction's enthalpy at 298 K, in kJ/mol", "methods_and_checks": [{"for": ["TiBr(NMe2)3", "ZrBr(NMe2)3", "HfBr(NMe2)3"], "about": "Single points, in Gaussian bases, on PBE0-D3(BJ) structures, with shared vibrational and spin–orbit terms. CCSD(T) is in a triple-zeta basis, with MP2's correction to quadruple zeta. A member may never have been made. The check that follows covers only the members that are marked as within it. On 30 measured transition metals' bond enthalpies (nearly all to F, Cl or methyl, and none of them to Zr or Hf), ωB97M-V is off by a mean of 18 kJ/mol (4.8%), and passes the marks that were set beforehand."}, {"for": ["SiBr(NMe2)3"], "about": "Single points, in Gaussian bases, on PBE0-D3(BJ) structures, with shared vibrational and spin–orbit terms. CCSD(T) is in a triple-zeta basis, with MP2's correction to quadruple zeta. A member may never have been made. The check that follows covers only the members that are marked as within it. On 36 measured main-group bond enthalpies (nearly all to H, halogens or alkyls, and none of them to Ga or In), ωB97M-V is off by a mean of 10 kJ/mol (3.1%), and passes the marks that were set beforehand."}], "members": [{"member": "TiBr(NMe2)3", "note": "ωB97M-V's reaction energy is 41 kJ/mol below CCSD(T)'s 367 (both electronic), so the main value is unsure.", "ωB97M-V": 314.7, "PBE0-D3(BJ)": 317.0, "r²SCAN-D4": 330.3, "ωB97M(2)": 348.4, "CCSD(T)": 355.6}, {"member": "ZrBr(NMe2)3", "ωB97M-V": 378.3, "PBE0-D3(BJ)": 363.7, "r²SCAN-D4": 355.3, "ωB97M(2)": 384.9, "CCSD(T)": 385.3}, {"member": "HfBr(NMe2)3", "ωB97M-V": 405.2, "PBE0-D3(BJ)": 387.7, "r²SCAN-D4": 378.7, "ωB97M(2)": 412.9, "CCSD(T)": 411.9}, {"member": "SiBr(NMe2)3", "ωB97M-V": 412.3, "PBE0-D3(BJ)": 382.1, "r²SCAN-D4": 364.7, "ωB97M(2)": 412.3, "CCSD(T)": 409.3}], "agreement": {"margin": 4.0, "all methods": {"on_each_member's_sign": {"agree": 4, "disagree": 0}, "on_each_pair's_order": {"agree": 5, "disagree": 1}}, "PBE0-D3(BJ) against ωB97M-V": {"on_each_member's_sign": {"agree": 4, "disagree": 0}, "on_each_pair's_order": {"agree": 5, "disagree": 1}, "mean_difference": -15.0, "mean_absolute_difference_as_percent_of_the_mean_size": 4.3, "mean_absolute_difference_in_changes_between_members_as_percent_of_their_mean_size": 31.4}, "r²SCAN-D4 against ωB97M-V": {"on_each_member's_sign": {"agree": 4, "disagree": 0}, "on_each_pair's_order": {"agree": 5, "disagree": 1}, "mean_difference": -20.4, "mean_absolute_difference_as_percent_of_the_mean_size": 7.5, "mean_absolute_difference_in_changes_between_members_as_percent_of_their_mean_size": 60.4}, "ωB97M(2) against ωB97M-V": {"on_each_member's_sign": {"agree": 4, "disagree": 0}, "on_each_pair's_order": {"agree": 5, "disagree": 0, "too_close_to_tell": 1}, "mean_difference": 12.0, "mean_absolute_difference_as_percent_of_the_mean_size": 3.2, "mean_absolute_difference_in_changes_between_members_as_percent_of_their_mean_size": 32.0}, "CCSD(T) against ωB97M-V": {"on_each_member's_sign": {"agree": 4, "disagree": 0}, "on_each_pair's_order": {"agree": 5, "disagree": 0, "too_close_to_tell": 1}, "mean_difference": 12.9, "mean_absolute_difference_as_percent_of_the_mean_size": 3.8, "mean_absolute_difference_in_changes_between_members_as_percent_of_their_mean_size": 41.3}}}, {"quantity": "the length of the bond that breaks, in Å", "methods_and_checks": ["Relaxed in PBE0-D3(BJ), in the DFT code. On 33 measured gas-phase bond lengths, PBE0-D3(BJ) is off by a mean of 0.009 Å (0.5%), and passes the marks that were set beforehand."], "members": [{"member": "TiBr(NMe2)3", "PBE0-D3(BJ)": 1.87}, {"member": "ZrBr(NMe2)3", "PBE0-D3(BJ)": 2.019}, {"member": "HfBr(NMe2)3", "PBE0-D3(BJ)": 2.007}, {"member": "SiBr(NMe2)3", "PBE0-D3(BJ)": 1.703}]}]}